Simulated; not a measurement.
{"formula": "(PH4)(HI2)", "space_group": "Cm", "property": "relaxed structure and formation energy", "method": {"name": "r²SCAN+rVV10", "program": "dft", "known_error": "On molecular and organic crystals with hydrogen in our tests, none with a Hubbard U, it put 14 formation energies 0.1 eV per atom below their measured enthalpies, and made volumes 5% too small, on average. Its competing phases and elements may have used any of our builds. Put on one zero, their energies agreed within 0.13 meV per atom in nine of ten, but about one magnetic run in fifty ended in another state."}, "notes": ["DFT took every step of the relaxation. No distortion of lower symmetry was looked for, except any that an order of spins or orbitals brings, so the crystal may be unstable against one.", "The values with spin–orbit coupling rest on a further run, with no atom moved. All the others leave it out.", "The hull is built from a list of measured and predicted phases of these elements, in the same method. Most of those were relaxed by a learned potential and then loosely by DFT, which in a few left the potential's cell as it was.", "The formation energy leaves out zero-point energy, which matters with so much hydrogen.", "The cohesive energy is relative to free atoms, and not to free molecules.", "A label such as H1 counts that element's sites, in the structure's order.", "In a crystal of molecules, the gap in r²SCAN+rVV10 was typically 35 to 45% narrower than by G₀W₀ in our tests.", "With spin–orbit coupling a gap in r²SCAN+rVV10 is usually too narrow, so it needn't be nearer the real one than the gap without."], "caution": "Some of these results are doubtful; see the notes after them.", "structure": {"cell": {"a": 12.364, "b": 5.827, "c": 5.008, "beta": 106.26}, "sites": [["P", "2a", 0, 0, 0], ["H", "2a", 0.0962, 0, 0.2265], ["H", "2a", 0.3768, 0, 0.1064], ["H", "2a", 0.9031, 0, 0.0923], ["H", "4b", 0.4968, 0.3042, 0.8341], ["I", "2a", 0.2504, 0, 0.7991], ["I", "2a", 0.5198, 0, 0.4028]], "relaxed_in": "r²SCAN+rVV10", "before_relaxation": {"source": "a calculated one from the Alexandria database", "space_group": "P1", "cell": {"a": 5.023, "b": 5.695, "c": 7.491, "alpha": 70.22, "beta": 71.1, "gamma": 89.52}, "sites": [["P", "1a", 0, 0, 0], ["H", "1a", 0.1604, 0.7917, 0.021], ["H", "1a", 0.1676, 0.2073, 0.9891], ["H", "1a", 0.7414, 0.9418, 0.1625], ["H", "1a", 0.9226, 0.7357, 0.6537], ["H", "1a", 0.9526, 0.0577, 0.8151], ["I", "1a", 0.1771, 0.9584, 0.4377], ["I", "1a", 0.6176, 0.518, 0.9378]]}}, "values": {"formation_energy_eV_per_atom": -0.065, "energy_above_hull_meV_per_atom": 48, "cohesive_energy_eV_per_atom": 2.33, "band_gap_eV": 3.97, "gap_is_direct": false, "least_direct_gap_eV": 4.01, "density_g_per_cm3": 2.78, "volume_Å3_per_atom": 21.65, "magnetic_order": "none", "formation_energy_with_spin_orbit_eV_per_atom": -0.059, "band_gap_with_spin_orbit_eV": 3.78, "least_direct_gap_with_spin_orbit_eV": 3.81, "dimensions_of_bonding": 0, "is_polar": true, "nearest_neighbours_Å": {"P–H": 1.39, "H–I": 1.86}, "neighbours": {"P": "4 H (1 at 1.39, 1 at 1.40 and 2 at 1.41 Å)", "H1, H3 and H4": "1 P at 1.39 to 1.41 Å", "H2": "2 I at 1.86 and 1.96 Å (174° apart)", "I1 and I2": "1 H at 1.86 to 1.96 Å"}, "lowest_mixture_of_other_formulas": [{"formula": "(PH4)(I3)", "space_group": "Pnma", "share_of_atoms": 0.5, "formation_energy_eV_per_atom": -0.117, "structure_is_by_analogy": true}, {"formula": "PH4I", "space_group": "P4/nmm", "share_of_atoms": 0.375, "formation_energy_eV_per_atom": -0.143, "structure_is_from": "the Materials Project"}, {"formula": "H2", "space_group": "I4/mmm", "share_of_atoms": 0.125, "formation_energy_eV_per_atom": -0.004, "structure_is_from": "the Materials Project"}], "energy_above_that_mixture_meV_per_atom": 48, "lower_form_from_a_second_start": {"space_group": "C2", "cell": {"a": 7.682, "b": 9.135, "c": 4.95, "beta": 90.64}, "sites": [["P", "2a", 0, 0, 0], ["H", "2b", 0, 0.2742, 0.5], ["H", "4c", 0.1023, 0.9115, 0.8326], ["H", "4c", 0.1091, 0.0876, 0.1618], ["I", "4c", 0.2402, 0.2547, 0.6]]}}, "notes_on_the_results": {"notes": ["The crystal's relaxation began in space group P1 with 8 atoms in the primitive cell, and ended within 0.03 Å of the higher symmetry of space group Cm.", "The strongest bonds, judged by their lengths, form separate PH₄ and HI₂ groups, and the shortest contact between those is H–I at 2.87 Å. Between atoms other than H it is P–I at 3.51 Å.", "Started from a learned potential's guess instead, DFT relaxes the crystal into another form, with space group C2 and 21.71 Å³ per atom, which is 14 meV per atom lower, and which the energy above the hull doesn't count.", "Neighbours in that form: P has 4 H at 1.40 Å. H1 has 2 I at 1.91 Å (169° apart). H2 has 1 P at 1.40 Å. H3 has 1 P at 1.40 Å. I has 1 H at 1.91 Å.", "In that form the strongest bonds, judged by their lengths, form separate PH₄ and HI₂ groups, and the shortest contact between those is H–H at 2.54 Å. Between atoms other than H it is P–I at 3.58 Å.", "The other values and the later notes are of the crystal, and not of that form.", "The formation energy is relative to black P (measured enthalpies usually start from red P or else from white P, which lies higher), H₂ molecules and solid I₂.", "No other structure of this formula was found to lie lower.", "No moments survive from a start with parallel spins.", "The band gap is indirect, from a point near k = (0.34, 0.29, −0.18) to Γ. The least direct gap lies at Γ. Here k is in the reciprocal axes of the conventional cell."]}, "run_times": {"relaxation_and_ground_state": ["The learned potential PET-MAD, first guess at the structure, which DFT may not use (8 atoms): 24 s on 4 vCPUs (AMD EPYC).", "r²SCAN+rVV10 single point, 3 runs (8 atoms): from 7 s (36 k-points) to 22 s (48 k-points, spin-polarised) on 4 vCPUs (Intel Xeon), summing to 51 s.", "r²SCAN+rVV10 relaxation, 7 runs (8 atoms): from 9 s (36 k-points, 9 steps) to 24 s (224 k-points, 6 steps) on 16 vCPUs (Intel Xeon), summing to 1.7 min.", "r²SCAN+rVV10 single point with band energies (8 atoms, 60 k-points, bands at 149 k-points): 8 s on 16 vCPUs (Intel Xeon).", "r²SCAN+rVV10 single point with band energies, 3 runs (8 atoms, 60 k-points): from 11 s (bands at 30 k-points) to 17 s (bands at 60 k-points) on 4 vCPUs (Intel Xeon), summing to 39 s.", "r²SCAN+rVV10+SOC single point with band energies, 2 runs (8 atoms, 36 k-points): 5 s (bands at 13 k-points) and 10 s (with a search for the band edges over many further k-points) on 16 vCPUs.", "Together these used 41 vCPU-minutes."]}}